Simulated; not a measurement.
{"formula": "CaMg2", "space_group": "Fd-3m", "property": "Bader charges", "method": {"name": "r²SCAN, with Bader's analysis of the density", "program": "our DFT code", "known_error": "In our tests on over 100 crystals, our DFT code's and VASP's mean charges of an element differed by 0.01 e in the median, and by about 0.3 e at most, in perchlorates, where our DFT code's match a calculation with all the electrons."}, "notes": ["A Bader charge is not an oxidation state: in a salt it's usually smaller, and in an alloy it also counts how the atoms share the space.", "Our own script averages the atoms' charges, and gives any maximum of the density on a bond between two like atoms of a non-metal or metalloid to those atoms.", "Electrons between the atoms, as in an electride, count as an atom's unless the density has a maximum there."], "values": {"mean_charges_e": {"Ca": 1.25, "Mg": -0.63}, "mean_basin_volumes_Å3": {"Ca": 18.3, "Mg": 33.3}}, "structure": {"origin_choice": 2, "cell": {"a": 8.791}, "sites": [["Ca", "8a", 0.125, 0.125, 0.125], ["Mg", "16d", 0.5, 0.5, 0.5]], "relaxed_in": "r²SCAN", "starting_structure": "a calculated one from the Materials Project"}, "ground_state": {"method": "r²SCAN", "program": "our DFT code", "energy_above_hull_meV_per_atom": 0, "magnetic_order": "none"}, "run_times": {"this_property": ["Our DFT code, r²SCAN single point with Bader charges (6 atoms, 8×8×8 k-mesh): 8 s on 4 vCPUs (Intel Xeon)."]}}